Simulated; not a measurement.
{"material": "amorphous Si₄₄Al₂₇B₂₁P₈ oxide", "family": "silicate glasses and oxynitrides", "design": {"base": "Si", "second": "Al", "second_percent": 27, "third": "B", "third_percent": 21, "fourth": "P", "fourth_percent": 8, "nitrogen": 0}, "nominal_atomic_percent": {"Al": 9.64, "B": 7.5, "O": 64.29, "P": 2.86, "Si": 15.71}, "method": "One cell of this glass, which learned potentials quenched from the melt and DFT then relaxed. One cell's values scatter about the glass's. Springs kept the hot anions from pairing. So fast a quench leaves more disorder than a real glass has, and the composition may really crystallise or unmix. VASP then calculated the cells in r²SCAN+rVV10 at one k-point, without spin. A cell counts as relaxed if no force is over 0.15 eV/Å. A learned potential proposes how the ions follow a strain or a field, and directions in which it slides are pinned. That can leave one cell's modulus a fifth too high. The moduli are Voigt's averages, an upper bound. Neighbours are counted within 1.32 times the cation's usual distance to its three nearest anions, and their means are over the cations. The mean bond length averages each kind of bond's median. The formation energy is from the elements' crystals and molecules, whose runs had their own cutoff and k-meshes, with no correction. The electrons' responses are plain r²SCAN's. The spectrum is of independent electrons on a finer mesh, with the empty bands raised by HSE06's shift. Tauc's line is fitted where α is 30,000 to 200,000 per cm, and no gap is given where it ends well below the cells' lowest transitions. The index is at 633 nm, from ε∞ in a finite field, with that spectrum's dispersion.", "check_against_measurements": {"summary": "Against measurements on dense films and bulk glasses of oxides and oxynitrides, this method's mean error, and its root-mean-square error in a change, were: density 1% low and 5% (45 cases); Young's modulus 18% low and 21% (29 cases); index 1% high and 3% (34 cases); dielectric constant κ 3% low and 37% (76 cases); Tauc gap 13% low and 23% (31 cases, and 1 with no value). Over amorphous materials of all sorts, they were 1% high and 2% for 50 bond lengths, and 1% high and 13% for 53 coordination numbers. No formation energy or thermal conductivity was compared.", "properties": {"density": {"bar": "met", "least_change_taken_as_resolved": "12%"}, "Young's modulus": {"bar": "missed, with an error in a change of 21% (23% among films), against a bar of 11% and 64% for predicting no change", "least_change_taken_as_resolved": "26%"}, "refractive index": {"bar": "missed, with an error in a change of 4.1% among films, against a bar of 3.5% and 19% for predicting no change", "least_change_taken_as_resolved": "7%"}, "dielectric constant κ": {"bar": "missed, with an error in a change of 37% (45% among films), against a bar of 15% and 90% for predicting no change", "least_change_taken_as_resolved": "57%"}, "Tauc gap": {"bar": "missed, with an error in a change of 23%, against a bar of 9% and 39% for predicting no change", "least_change_taken_as_resolved": "26%"}, "mean bond length": {"bar": "missed, with an error in a change of 2.7% among films, against a bar of 2% and 22% for predicting no change", "least_change_taken_as_resolved": "4%"}, "mean coordination number": {"bar": "missed, with an error in a change of 13% (15% among films), against a bar of 10% and 69% for predicting no change", "least_change_taken_as_resolved": "17%"}}}, "caution": "Some of these results are doubtful; see the notes after them.", "atoms_in_the_cell": {"Al": 10, "B": 7, "O": 65, "P": 3, "Si": 16}, "density_g_per_cm3": 2.217, "youngs_modulus_gpa": 66.834, "mean_coordination": 3.861, "mean_bond_length_angstrom": 1.624, "formation_energy_ev_per_atom": -2.876, "bulk_modulus_gpa": 40.985, "shear_modulus_gpa": 27.208, "failures": [], "structure_from_the_learned_potential": {"cubic_cell_side_angstrom": 11.287, "positions_angstrom": {"Al": [[7.976, 5.405, 7.501], [3.23, 6.148, 6.579], [2.837, 1.353, 2.401], [9.37, 0.807, 8.343], [3.636, 6.522, 9.555], [8.067, 1.474, 2.473], [3.425, 6.03, 3.209], [1.579, 7.261, 4.515], [7.531, 0.732, 10.66], [5.078, 2.869, 10.459]], "B": [[6.186, 7.013, 11.142], [2.714, 1.935, 9.064], [4.299, 3.612, 1.949], [6.546, 10.662, 3.656], [0.936, 6.89, 1.661], [1.974, 5.188, 0.171], [3.176, 0.466, 10.902]], "O": [[10.573, 3.921, 2.078], [2.691, 7.99, 9.802], [9.238, 5.877, 6.312], [2.786, 5.886, 4.863], [1.693, 8.924, 3.747], [7.208, 0.425, 3.688], [9.701, 0.915, 2.417], [5.408, 8.18, 5.706], [2.352, 7.887, 6.078], [6.648, 6.397, 1.029], [3.032, 2.6, 7.905], [5.84, 9.619, 3.612], [1.452, 1.677, 9.408], [11.236, 6.693, 4.99], [3.739, 2.706, 2.824], [2.887, 5.23, 10.526], [11.217, 7.816, 1.772], [0.452, 8.876, 7.404], [6.842, 8.183, 10.781], [4.252, 4.926, 2.258], [1.691, 10.468, 5.667], [4.358, 6.966, 7.766], [0.186, 11.226, 0.743], [11.052, 6.496, 8.766], [1.743, 3.991, 0.892], [5.176, 6.546, 10.413], [0.184, 4.843, 6.669], [8.605, 7.946, 2.008], [8.304, 3.002, 3.245], [6.655, 6.229, 6.817], [9.765, 7.046, 11.02], [5.445, 2.364, 7.327], [1.727, 6.591, 2.763], [3.265, 0.705, 0.893], [2.757, 0.001, 3.555], [6.603, 2.149, 9.779], [8.459, 5.996, 9.04], [7.789, 1.113, 7.761], [2.913, 9.838, 7.888], [7.078, 10.595, 9.852], [4.78, 9.566, 9.775], [2.624, 10.677, 10.34], [11.255, 10.1, 9.679], [7.63, 3.745, 7.745], [8.567, 5.498, 2.695], [9.598, 9.58, 0.431], [4.129, 4.47, 6.654], [10.206, 4.429, 4.544], [0.343, 10.969, 3.542], [0.974, 1.857, 2.172], [6.799, 7.15, 3.638], [9.458, 8.455, 8.755], [4.235, 7.567, 3.359], [9.963, 10.749, 7.493], [9.334, 0.483, 10.235], [6.496, 8.589, 8.121], [1.155, 6.255, 0.493], [4.757, 3.96, 9.077], [11.035, 2.63, 11.134], [0.641, 4.138, 9.211], [4.895, 3.202, 0.79], [2.211, 5.812, 7.982], [7.308, 1.167, 0.986], [3.721, 1.539, 9.979], [10.317, 2.23, 8.513]], "P": [[10.518, 5.505, 5.621], [4.369, 3.43, 7.687], [1.669, 10.375, 4.119]], "Si": [[10.573, 9.526, 8.293], [0.405, 3.185, 1.217], [7.597, 6.719, 2.29], [3.221, 9.44, 9.462], [5.8, 7.503, 7.158], [9.346, 4.181, 3.132], [0.697, 5.356, 8.179], [6.344, 9.217, 9.622], [9.636, 6.973, 9.41], [10.412, 10.692, 10.911], [5.542, 8.023, 4.111], [11.181, 0.53, 2.211], [1.887, 9.246, 6.815], [0.141, 2.662, 9.538], [9.815, 8.073, 0.963], [6.938, 2.39, 8.111]]}}, "structure_relaxed_by_dft": {"cubic_cell_side_angstrom": 11.302, "positions_angstrom": {"Al": [[7.986, 5.417, 7.516], [3.228, 6.156, 6.589], [2.841, 1.351, 2.418], [9.387, 0.804, 8.343], [3.637, 6.541, 9.558], [8.084, 1.494, 2.463], [3.42, 6.044, 3.214], [1.579, 7.277, 4.526], [7.552, 0.737, 10.664], [5.097, 2.859, 10.478]], "B": [[6.19, 7.03, 11.147], [2.723, 1.937, 9.094], [4.307, 3.616, 1.949], [6.562, 10.662, 3.622], [0.931, 6.902, 1.675], [1.983, 5.201, 0.165], [3.184, 0.467, 10.936]], "O": [[10.61, 3.919, 2.099], [2.696, 8.012, 9.809], [9.252, 5.895, 6.336], [2.793, 5.9, 4.874], [1.689, 8.935, 3.758], [7.197, 0.427, 3.629], [9.717, 0.932, 2.396], [5.409, 8.175, 5.707], [2.357, 7.9, 6.086], [6.652, 6.42, 1.024], [3.048, 2.597, 7.931], [5.884, 9.601, 3.61], [1.46, 1.676, 9.434], [11.253, 6.706, 5.018], [3.765, 2.696, 2.828], [2.886, 5.25, 10.519], [11.212, 7.814, 1.793], [0.449, 8.873, 7.42], [6.849, 8.2, 10.776], [4.226, 4.933, 2.256], [1.663, 10.472, 5.67], [4.356, 6.973, 7.776], [0.195, 11.235, 0.738], [11.06, 6.482, 8.807], [1.742, 3.995, 0.873], [5.175, 6.566, 10.416], [0.169, 4.851, 6.687], [8.596, 7.969, 2.015], [8.329, 3.012, 3.25], [6.658, 6.233, 6.84], [9.765, 7.052, 11.053], [5.457, 2.385, 7.335], [1.724, 6.606, 2.78], [3.274, 0.691, 0.915], [2.739, 11.297, 3.567], [6.611, 2.142, 9.78], [8.464, 6.002, 9.058], [7.809, 1.123, 7.76], [2.902, 9.86, 7.897], [7.092, 10.618, 9.854], [4.786, 9.595, 9.776], [2.634, 10.705, 10.346], [11.277, 10.107, 9.689], [7.647, 3.756, 7.758], [8.606, 5.513, 2.664], [9.62, 9.591, 0.43], [4.125, 4.477, 6.685], [10.213, 4.462, 4.558], [0.33, 10.973, 3.539], [0.985, 1.85, 2.164], [6.801, 7.12, 3.645], [9.473, 8.456, 8.779], [4.24, 7.576, 3.358], [9.969, 10.748, 7.508], [9.351, 0.474, 10.237], [6.491, 8.606, 8.121], [1.172, 6.271, 0.507], [4.764, 3.954, 9.101], [11.045, 2.632, 11.149], [0.66, 4.126, 9.215], [4.918, 3.217, 0.789], [2.205, 5.834, 7.99], [7.333, 1.193, 0.967], [3.729, 1.556, 10.019], [10.342, 2.217, 8.525]], "P": [[10.527, 5.524, 5.641], [4.374, 3.436, 7.711], [1.653, 10.384, 4.123]], "Si": [[10.586, 9.526, 8.309], [0.412, 3.183, 1.217], [7.606, 6.722, 2.289], [3.223, 9.465, 9.47], [5.798, 7.51, 7.166], [9.372, 4.195, 3.133], [0.698, 5.358, 8.2], [6.35, 9.241, 9.622], [9.644, 6.975, 9.442], [10.433, 10.703, 10.921], [5.554, 8.018, 4.111], [11.196, 0.531, 2.207], [1.881, 9.255, 6.824], [0.145, 2.656, 9.556], [9.817, 8.086, 0.978], [6.953, 2.398, 8.117]]}}, "notes_on_the_results": {"known_limit": "Over the 6 cells of amorphous Si₄₄Al₂₇B₂₁P₈ oxide, 3 of the 45 B atoms have only two neighbours. The learned potential's fast quench often leaves such atoms, so boron's coordination here, and the properties that depend on it, needn't be a real glass's."}, "run_times": ["melt and quench on the learned potential PET-MAD-S 1.6 (with VASP's single points, to correct its pressure), 6 runs (98 to 101 atoms): 3,037 to 4,593 s each on 4 vCPUs (Intel Xeon).", "r²SCAN+rVV10 relaxation in VASP, 6 runs (98 to 101 atoms): 201 to 976 s each on 16 vCPUs (AMD EPYC, Intel Xeon).", "r²SCAN response to a field in VASP, 4 runs (98 to 101 atoms): 621 to 1,449 s each on 16 vCPUs (AMD EPYC, Intel Xeon).", "r²SCAN response to a field in VASP (again, by damped steps, as the Born charges had missed their sum rule) (101 atoms): 2,565 s on 16 vCPUs (AMD EPYC).", "r²SCAN+rVV10 force constants in VASP, 4 runs (98 to 101 atoms): 587 to 829 s each on 16 vCPUs (AMD EPYC, Intel Xeon).", "r²SCAN+rVV10 elastic constants in VASP, 6 runs (98 to 101 atoms): 579 to 1,985 s each on 16 vCPUs (AMD EPYC, Intel Xeon).", "HSE06 levels in VASP, 4 runs (98 to 101 atoms): 108 to 122 s each on 16 vCPUs (AMD EPYC).", "r²SCAN optical spectrum in VASP, 4 runs (98 to 101 atoms): 397 to 816 s each on 16 vCPUs (AMD EPYC, Intel Xeon)."]}